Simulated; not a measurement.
{"formula": "InTaO4", "space_group": "P2/c", "property": "the paramagnet's gap, local moments and mass enhancement, from its d electrons' repulsion", "method": {"name": "DFT+DMFT, starting from the crystal as relaxed in r²SCAN", "program": "w2dynamics 1.1.5; Quantum ESPRESSO 7.5; TRIQS 4.0.2", "settings": {"double_counting": "following", "bands": "pbesol", "kelvin": 600, "anion_u": true}, "run_in": "PBEsol+DMFT at 600 K", "by_quantity": ["band gap: PBEsol+DMFT at 600 K, paramagnetic"], "in_general": "Dynamical mean-field theory solves open d shells' density–density repulsion by quantum Monte Carlo, without magnetic order, spin–orbit coupling or correlations between atoms. It starts from DFT, with a fixed U lowering anions' p levels. U is from linear response (±0.5 eV), and J 70% of the atom's. Gaps are mostly within 1 eV of measurement (Fe₂O₃'s is nearly doubled), γ within about threefold. Some Mott insulators stay metallic. This calculation starts from PBEsol's bands. In our tests its gaps on r²SCAN's and PBEsol's bands differed by up to about 0.8 eV, either way. On r²SCAN's its γ was lower in 9 of 10 metals, typically by 15%, and so further below measurement in 8. On r²SCAN's bands over a third of the high-spin oxides of Mn, Fe and Co didn't settle, and so got no values. On PBEsol's, the fluoride MnF₂'s gap is 2 to 4 eV too narrow. Quantum ESPRESSO gives the bands and U. TRIQS gives the orbitals and lattice sums, and w2dynamics the Monte Carlo, which TRIQS repeats. Our own scripts run the loop, fit the self-energy, and derive gaps, masses and γ.", "caveats": ["A broad band may give none, though it holds many states. The gap is found from a self-energy that is continued from imaginary frequencies, so gaps that differ by under about 0.4 eV may differ only by noise.", "Hund's coupling, the double counting and the use of a U on anions were chosen here to suit measured gaps, masses and heat capacities, perhaps including this crystal's."]}, "structure": {"cell": {"a": 4.843, "b": 5.799, "c": 5.168, "beta": 91.31}, "sites": [["In", "2e", 0, 0.1772, 0.25], ["Ta", "2f", 0.5, 0.6733, 0.25], ["O", "4g", 0.2404, 0.1202, 0.5994], ["O", "4g", 0.2856, 0.3969, 0.0633]], "relaxed_in": "r²SCAN", "starting_structure": "a measured one from the Crystallography Open Database"}, "values": {"paramagnet's_state_by_DMFT_(insulator_semimetal_bad_metal_damped_metal_or_Fermi_liquid)": "insulator", "paramagnet's_gap_by_DMFT_in_eV": 5.3, "magnetic_ions'_share_of_the_states_at_the_poorer_edge_of_the_gap_by_DMFT_taken_as_0_if_there_is_no_gap_or_a_wide_band_sets_it_in_%": 0, "mass_enhancement_by_DMFT": null, "electronic_heat_capacity_coefficient_γ_by_DMFT_per_formula_unit_in_mJ/(mol_K²)": null, "paramagnet's_largest_lasting_local_moment_along_one_axis_by_DMFT_in_μB": 0, "largest_instantaneous_local_moment_along_one_axis_by_DMFT_in_μB": 1.3}, "notes_on_the_results": {"notes": ["DFT+DMFT of the paramagnet at 600 K, by w2dynamics and TRIQS on Quantum ESPRESSO's PBEsol bands without spin. The p levels are lowered by a fixed U, from linear response in other compounds: 8 eV on O. The d shells have U from linear response and J at 70% of the free atom's: 2.9 and 0.45 eV for Ta. Spin–orbit coupling is left out, though in Ta it can decide the state.", "The paramagnet is an insulator, with a gap of 5.3 eV, where the bands have a gap of 5.0 eV. In their nearest 0.5 eV, the main bodies of states are 2% Ta d on the filled side and 68% Ta d on the empty one. They begin 0.2 eV further apart than the gap's edges, so the few states that set it may be of another kind.", "Ta's d shell holds 2.02 electrons with its share of the bonds (2.17 in the bands), and that number fluctuates by ±1.10. Electrons in each orbital, lowest level first (x lies along a, and z at right angles to a and b): t₂g 0.39; t₂g 0.35; t₂g (dx²−y²) 0.40; eg 0.43; eg 0.45.", "Ta's moment is 1.30 μB at any instant, as a root mean square along one axis, and 0.00 μB of that lasts rather than being screened. Its d states peak at about −6.1, +3.6 and +7.3 eV from the middle of the gap. Peaks that lie over 1 eV away are rough, and may merge. A broad band may give none, though it holds many states. The gap is found from a self-energy that is continued from imaginary frequencies, so gaps that differ by under about 0.4 eV may differ only by noise."], "on_the_method": {"caveats": ["In their nearest 0.5 eV, the main bodies of states are 2% Ta d on the filled side and 68% Ta d on the empty one. They begin 0.2 eV further apart than the gap's edges, so the few states that set it may be of another kind."]}}, "run_times": {"this_calculation": ["Quantum ESPRESSO, DFPT@PBEsol linear-response Hubbard U with its ground state (12 atoms, 1 perturbed atom, coarse k- and q-meshes): 7.0 min on 16 vCPUs (Intel Xeon)."]}}